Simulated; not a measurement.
{"formula": "C6H8O6U", "space_group": "P-1", "property": "band gap", "method": {"name": "HSE06, without phonons or spin–orbit coupling, but for the values that name the coupling", "program": "dft"}, "notes": ["The change that spin–orbit coupling makes to the gap is from HSE06 made self-consistent with it.", "Coordinates of k are in the reciprocal axes of the conventional cell."], "structure": {"cell": {"a": 5.401, "b": 8.848, "c": 9.219, "alpha": 86.93, "beta": 80.75, "gamma": 79.88}, "sites": [["U", "2i", 0.0612, 0.013, 0.2691], ["H", "2i", 0.0354, 0.4939, 0.8326], ["H", "2i", 0.1089, 0.4169, 0.5998], ["H", "2i", 0.2143, 0.5866, 0.9313], ["H", "2i", 0.3402, 0.532, 0.3752], ["H", "2i", 0.3705, 0.334, 0.0549], ["H", "2i", 0.3764, 0.2797, 0.6169], ["H", "2i", 0.4569, 0.3327, 0.8617], ["H", "2i", 0.3983, 0.6162, 0.6225], ["C", "2i", 0.1101, 0.4903, 0.9363], ["C", "2i", 0.1759, 0.2011, 0.9425], ["C", "2i", 0.1862, 0.2422, 0.4462], ["C", "2i", 0.2956, 0.341, 0.9513], ["C", "2i", 0.2777, 0.35, 0.5358], ["C", "2i", 0.4468, 0.4538, 0.4486], ["O", "2i", 0.0491, 0.1936, 0.8399], ["O", "2i", 0.0926, 0.127, 0.5109], ["O", "2i", 0.206, 0.094, 0.0379], ["O", "2i", 0.197, 0.2572, 0.3099], ["O", "2i", 0.2436, 0.8757, 0.7356], ["O", "2i", 0.366, 0.9016, 0.2779]], "relaxed_in": "r²SCAN+rVV10", "starting_structure": "a measured one from the Crystallography Open Database"}, "values": {"band_gap_eV": 4.67, "gap_type": "direct", "valence_top_at": "zone-boundary point k = (0, 0.5, 0)", "conduction_bottom_at": "zone-boundary point k = (0, 0.5, 0)", "least_direct_gap_eV": 4.67, "band_gap_with_spin_orbit_eV": 4.47, "gap_type_with_spin_orbit": "indirect, but nearly direct", "least_direct_gap_with_spin_orbit_eV": 4.48}, "ground_state": {"method": "r²SCAN+rVV10", "program": "dft", "energy_above_hull_meV_per_atom": 131, "band_gap_eV": 2.91, "band_gap_with_spin_orbit_eV": 2.61, "magnetic_order": "none"}, "notes_on_the_results": {"notes": ["The conduction bands are as low at the zone-boundary point k = (0, 0.5, 0.5), to within 0.01 eV.", "A uranyl group also absorbs light from about 2.5 eV (Skrodzki et al., 2018, Sci. Rep. 8, 11629), by an excitation within the group, which a band gap leaves out."]}, "run_times": {"this_property": ["HSE06 single point with band energies (42 atoms, 30 k-points, bands at 6 k-points): 3.9 min on 32 vCPUs (AMD EPYC).", "HSE06 single point with band energies (42 atoms, 12 k-points, bands at 3 k-points): 2.5 min on 16 vCPUs (AMD EPYC).", "HSE06+SOC single point with band energies (42 atoms, 12 k-points, bands at 3 k-points): 11 min on 32 vCPUs (AMD EPYC).", "Together these used 8.7 vCPU-hours."]}}